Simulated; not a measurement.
{"formula": "In2Sn", "space_group": "Fm-3m", "property": "optical response and colour of a metal", "method": {"name": "r²SCAN", "program": "dft", "known_error": "In our tests on 21 metals, its reflectance near 633 nm missed the measured one by 4 percentage points in the median, but by 19 to 28 in copper, TiN and AuAl₂, and in an earlier test by 38 in VN."}, "notes": ["The spectrum is that of independent particles, without local fields or spin–orbit coupling. The free electrons' damping isn't calculated, but taken as 0.1 eV. The transitions between bands are smeared by 0.1 eV, and their lifetimes, which would smooth peaks and dips, are left out.", "A reflectance is a flat surface's at normal incidence, and the colour is that of its mirror reflection in daylight. They and ε are means over polarisations. The film is free-standing and has that mean ε, and the sunlight is AM1.5G. The sphere is far smaller than the wavelength, and a value for a range is a mean over photon energy. The dip is the lowest clear local minimum from 390 to 750 nm, and its place is only rough.", "The lowest plasmon is taken as the first energy at which ε₁ rises through zero with an ε₂ under 2, or under 5 if that zero is sharp. The strongest peak of energy loss can lie far higher. Over 8 eV ε₁ often grazes zero, so the plasmon can be many eV wide, and another zero could have counted. Its energy hasn't been tested against measurement.", "The remaining notes are on the crystal's structure and ground state.", "r²SCAN puts grey tin, the reference for Sn, about 0.1 eV per atom too far below white tin, the metal (against the real difference in Mehl et al., arXiv:2010.07168). So a metal's formation energy can be about 0.1 eV too high for each Sn atom, as our fit to measured intermetallics also finds, with a wide scatter. That changes its energy above the hull only where elemental Sn is a competing phase."], "values": {"unscreened_plasma_energy_of_free_electrons_eV": 4.74, "lowest_plasmon_eV": 11.62, "interband_onset_eV": null, "reflectance_percent": {"450 nm": 75, "550 nm": 61, "633 nm": 67, "650 nm": 69}, "permittivity_at_633_nm": {"ε1": -11, "ε2": 17}, "dip_in_reflectance": {"wavelength_nm": 570, "reflectance_percent": 60}, "interband_ε2": {"0.5 eV": 137, "0.75 eV": 117, "1 eV": 75, "1.25 eV": 51, "1.5 eV": 33, "2 eV": 18, "3 eV": 11, "5 eV": 2.2}, "plasmonic_quality_−ε1/ε2_at_633_nm": 0.65, "colour_CIELAB": {"L*": 84, "a*": 4, "b*": -9, "C*": 10}, "sunlight_absorbed_by_an_opaque_piece_percent": 25, "daylight_through_a_10_nm_film_percent": 18, "absorption_of_a_small_sphere_in_water_um2_per_um3": {"400 to 700 nm": 9.7, "700 to 1350 nm": 2.3}, "mean_interband_ε2_from_800_to_2500_nm": 81}, "structure": {"cell": {"a": 7.176}, "sites": [["In", "8c", 0.25, 0.25, 0.25], ["Sn", "4a", 0, 0, 0]], "relaxed_in": "r²SCAN", "starting_structure": "a calculated one from the Open Quantum Materials Database"}, "ground_state": {"method": "r²SCAN", "program": "dft", "energy_above_hull_meV_per_atom": 68, "magnetic_order": "none"}, "notes_on_the_results": {"notes": ["With the transitions between bands, the lowest plasmon lies at 11.62 eV, where the mean ε₁ rises through zero and ε₂, with the free electrons' part, is 0.14.", "Up to 8 eV, the mean ε₂ of the transitions between bands has local peaks of 138 at 0.6 eV and 29 at 2.4 eV. It is already over 1 at 0.3 eV, the lowest energy that is looked at, so no onset is given. A clear window, in which it stays under 1 just above the plasmon, is looked for only where the plasmon lies under 5 eV.", "Between 0.5 and 5 eV, a small sphere of it in water absorbs with its most prominent peak at 2.08 eV, where its cross-section for each volume is 11 μm² per μm³ and ε is −7.5 + 19i. By 5 eV that cross-section has risen further, to 117. The sphere's plasmon needs ε₁ near −3.5 and a small ε₂."]}, "run_times": {"this_property": ["r²SCAN single point with independent-particle optics (3 atoms, 9×9×9 k-mesh, 47 bands, k·p interpolation between the k-points): 21 s on 4 vCPUs (Intel Xeon)."]}}